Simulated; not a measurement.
{"formula": "Cu(IO3)(OH)", "space_group": "Pnma", "property": "band gap and magnetic moments under pressure", "method": {"name": "r²SCAN+rVV10, from cells of slightly less and more volume with the shape and atoms relaxed, at 0 K", "program": "dft", "known_error": "In our tests of r²SCAN on nine mostly stiff crystals without moments, the gap's dE/d ln V was on average 1.0 eV from the measured one and its dE/dP 7 meV per GPa, though a soft crystal's error per GPa can be many times that, and those tests say nothing of a magnet's slopes."}, "notes": ["Its molecules, chains or layers are only weakly bound to one another, so the modulus, and any slope per GPa, is rough.", "The slopes leave out spin–orbit coupling, which can change them.", "The remaining notes are on the crystal's structure and ground state.", "Without a U, the gap in r²SCAN+rVV10 of a compound with moments on an open d shell can be several times too narrow.", "r²SCAN+rVV10 can choose the wrong magnetic order, or give one to a crystal that really has none."], "caution": "Some of these results are doubtful; see the notes after them.", "structure": {"cell": {"a": 10.945, "b": 6.753, "c": 4.479}, "sites": [["Cu", "4a", 0, 0, 0], ["H", "4c", -0.0051, 0.25, 0.4107], ["I", "4c", 0.2397, 0.25, 0.0245], ["O", "4c", 0.0254, 0.25, 0.2042], ["O", "4c", 0.3797, 0.25, 0.8098], ["O", "8d", 0.1592, 0.051, 0.8149]], "relaxed_in": "r²SCAN+rVV10", "starting_structure": "a measured one from the Crystallography Open Database"}, "values": {"gap_slope_with_pressure_meV_per_GPa": -19.7, "gap_slope_with_log_volume_eV": 0.61, "least_direct_gap_slope_with_log_volume_eV": 0.37, "log_moment_slope_with_log_volume": 0.02, "hydrostatic_bulk_modulus_GPa": 30.7}, "ground_state": {"method": "r²SCAN+rVV10", "program": "dft", "energy_above_hull_meV_per_atom": 0, "band_gap_eV": 1.78, "band_gap_with_spin_orbit_eV": 1.74, "magnetic_order": "antiferromagnetic"}, "notes_on_the_results": {"notes": ["With 2% less and more volume (steps of 0.02 in ln V), and the shape and atoms relaxed, in the same magnetic order, the pressure changes by +0.66 and −0.57 GPa, which is a bulk modulus of 30.7 GPa. Each 1% of volume changes a by 0.10%, b by 0.07% and c by 0.83%.", "The r²SCAN+rVV10 gap changes by −12 meV when squeezed and by +12 meV when stretched, so dE/d ln V is 0.61 eV and dE/dP is −19.7 meV per GPa.", "The least direct gap changes by −7 meV when squeezed and by +8 meV when stretched, so its dE/d ln V is 0.37 eV and its dE/dP is −12.0 meV per GPa.", "The integral of the spin density's size, which is 0.14 μB per atom, changes by −0.05% when squeezed and by +0.04% when stretched, so d ln m/d ln V is 0.02.", "A slope of under 1 eV in the volume is within the method's error, so even its sign is unsure.", "The remaining notes are on the crystal's structure and ground state.", "Its cell's c ends 6% shorter than in the measured structure from which it began. The calculation leaves out thermal and zero-point expansion."]}, "run_times": {"this_property": ["r²SCAN+rVV10 relaxation in a fixed cell, 6 runs (28 atoms, 126 k-points, spin-polarised): from 29 s (1 step) to 1.8 min (7 steps) on 16 vCPUs (AMD EPYC), summing to 7.2 min.", "r²SCAN+rVV10 single point with band energies, 3 runs (28 atoms, 126 k-points, bands at 52 k-points, spin-polarised): 34 to 35 s each on 16 vCPUs (AMD EPYC), summing to 1.7 min.", "Together these used 2.4 vCPU-hours."]}}